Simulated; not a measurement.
{"formula": "Sr2CaOsO6", "space_group": "P2_1/c", "property": "altermagnetism and spin splitting", "method": {"name": "r²SCAN", "program": "dft", "known_error": "Its classing of a given order agreed with a second analysis for all 137 antiferromagnets in our tests, so it is as sure as the calculated order and structure."}, "notes": ["The values leave out spin–orbit coupling.", "The remaining notes are on the crystal's structure and ground state.", "The magnetic orders were compared without spin–orbit coupling, which is strong on Os, and can change which is lowest.", "r²SCAN can choose the wrong magnetic order, or give one to a crystal that really has none."], "caution": "The crystal's structure or ground state is in some doubt; see the notes after the results.", "values": {"is_altermagnet": false, "largest_spin_moment_within_a_sphere_μB": 0.87, "best_other_order_less_best_altermagnet_meV_per_magnetic_atom": -32}, "structure": {"cell": {"a": 5.759, "b": 5.856, "c": 9.974, "beta": 125.22}, "sites": [["Sr", "4e", 0.2591, 0.0422, 0.7484], ["Ca", "2a", 0, 0, 0], ["Os", "2d", 0.5, 0, 0.5], ["O", "4e", 0.1953, 0.0224, 0.2725], ["O", "4e", 0.2735, 0.6933, 0.0417], ["O", "4e", 0.3586, 0.2353, 0.0439]], "relaxed_in": "r²SCAN", "starting_structure": "a calculated one from the Alexandria database"}, "ground_state": {"method": "r²SCAN", "program": "dft", "energy_above_hull_meV_per_atom": 0, "magnetic_order": "antiferromagnetic"}, "notes_on_the_results": {"notes": ["In the calculated order, spins are opposed in all of the Os–Os pairs at 5.76 Å and in half at 5.78 Å. The real crystal's pattern can be another.", "It isn't an altermagnet, since a translation takes one spin's atoms to the other's, which makes the two spins' bands the same at every k-point. Of the orders that were searched, the best altermagnet lies 32 meV per Os higher. That compares the best order of each sort on the structure and k-points of the search's rougher runs, and so leaves out what each gains by relaxing.", "The remaining notes are on the crystal's structure and ground state.", "Learned potentials relaxed some other structures of this formula and put them higher, and DFT didn't calculate them, so one may still be lower.", "The ground state's band edges weren't searched for again with spin–orbit coupling, so its gap with that may be too wide.", "Without a U, the gap in r²SCAN of a compound with moments on an open d shell can be several times too narrow."]}}